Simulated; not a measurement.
{"formula": "K2PbGeCl6", "space_group": "R3", "property": "relaxed structure and formation energy", "method": {"name": "r²SCAN+rVV10", "program": "dft"}, "notes": ["A learned potential took the relaxation's first steps, and DFT finished it. No distortion of lower symmetry was looked for, except any that an order of spins or orbitals brings, so the crystal may be unstable against one.", "The values with spin–orbit coupling rest on a further run, with no atom moved. All the others leave it out. In our tests on four compounds of Pb, formation energies lay 0.12 eV per atom below measured enthalpies on average without the coupling, and 0.03 below with it.", "The hull is built from a list of measured and predicted phases of these elements, in the same method. Most of those were relaxed by a learned potential and then loosely by DFT, which in a few left the potential's cell as it was.", "Without spin–orbit coupling, which lowers free atoms of Tl, Pb, Bi and Po, the cohesive energy is too high.", "A label such as K1 counts that element's sites, in the structure's order.", "The formation energy is relative to bcc K, fcc Pb, diamond Ge and Cl₂ molecules.", "Our list of phases has no other structure of this formula, so none was compared.", "Without spin–orbit coupling, the gap in r²SCAN+rVV10 of a halide of Tl or Pb is typically about 10% too narrow.", "With spin–orbit coupling a gap in r²SCAN+rVV10 is usually too narrow, so it needn't be nearer the real one than the gap without."], "structure": {"cell": {"a": 7.708, "c": 17.615}, "sites": [["K", "3a", 0, 0, 0], ["K", "3a", 0, 0, 0.4968], ["Pb", "3a", 0, 0, 0.2294], ["Ge", "3a", 0, 0, 0.7217], ["Cl", "9b", 0.0752, 0.3627, 0.8034], ["Cl", "9b", 0.0924, 0.7049, 0.3079]], "relaxed_in": "r²SCAN+rVV10", "before_relaxation": {"source": "a calculated one from the Alexandria database", "space_group": "R3", "cell": {"a": 7.714, "c": 19.101}, "sites": [["K", "3a", 0, 0, 0], ["K", "3a", 0, 0, 0.4946], ["Pb", "3a", 0, 0, 0.2114], ["Ge", "3a", 0, 0, 0.7054], ["Cl", "9b", 0.075, 0.3565, 0.7924], ["Cl", "9b", 0.0921, 0.7116, 0.2977]]}}, "values": {"formation_energy_eV_per_atom": -1.616, "energy_above_hull_meV_per_atom": 61, "cohesive_energy_eV_per_atom": 3.3, "band_gap_eV": 3.23, "gap_is_direct": true, "least_direct_gap_eV": 3.23, "density_g_per_cm3": 3.14, "volume_Å3_per_atom": 30.21, "magnetic_order": "none", "formation_energy_with_spin_orbit_eV_per_atom": -1.587, "band_gap_with_spin_orbit_eV": 2.55, "least_direct_gap_with_spin_orbit_eV": 2.57, "dimensions_of_bonding": 3, "is_polar": true, "nearest_neighbours_Å": {"Ge–Cl": 2.47, "Pb–Cl": 2.73, "K–Cl": 3.08}, "neighbours": {"K1": "6 Cl (3 at 3.13 and 3 at 3.25 Å)", "K2": "6 Cl (3 at 3.08 and 3 at 3.25 Å)", "Pb": "6 Cl (3 at 2.73 and 3 at 3.04 Å)", "Ge": "6 Cl (3 at 2.47 and 3 at 2.93 Å)", "Cl1": "1 Pb at 2.73 Å, 1 Ge at 2.93 Å and 2 K at 3.08 and 3.25 Å", "Cl2": "1 Ge at 2.47 Å, 1 Pb at 3.04 Å and 2 K at 3.13 and 3.25 Å"}, "shortest_distances_of_other_pairs_Å": {"K–Ge": 3.96}, "lowest_mixture_of_other_formulas": [{"formula": "KGeCl3", "space_group": "P2_1/m", "share_of_atoms": 0.5, "formation_energy_eV_per_atom": -1.544, "structure_is_by_analogy": true}, {"formula": "KPb2Cl5", "space_group": "P2_1/c", "share_of_atoms": 0.32, "formation_energy_eV_per_atom": -1.688, "structure_is_from": "the Materials Project"}, {"formula": "K3PbCl5", "space_group": "Pnma", "share_of_atoms": 0.18, "formation_energy_eV_per_atom": -2.026, "structure_is_by_analogy": true}], "energy_above_that_mixture_meV_per_atom": 61}, "notes_on_the_results": {"notes": ["Through its 6 Cl, Pb shares corners with 6 Ge. Through its 6 Cl, Ge shares corners with 6 Pb. That count leaves out K.", "No moments survive from a start with parallel spins.", "The band gap is direct, at Γ."], "on_the_method": {"known_error": "On compounds with a large volume per atom in our tests, it missed measured formation enthalpies by 0.06 eV per atom and volumes by 1.7% on average. Its competing phases and elements may have used any of our builds. Put on one zero, their energies agreed within 0.13 meV per atom in nine of ten, but about one magnetic run in fifty ended in another state."}}, "run_times": {"relaxation_and_ground_state": ["The learned potential PET-MAD, first guess at the structure, which DFT may not use (10 atoms): 13 s on 4 vCPUs (AMD EPYC).", "r²SCAN+rVV10 single point, 3 runs (10 atoms): from 8 s (3×3×3 k-mesh) to 22 s (5×5×5 k-mesh) on 4 vCPUs (Intel Xeon), summing to 45 s.", "r²SCAN+rVV10 relaxation, 2 runs (10 atoms, 3×3×3 k-mesh): 13 s (2 steps) and 23 s (9 steps) on 4 vCPUs (Intel Xeon).", "r²SCAN+rVV10 single point with band energies (10 atoms, 3×3×3 k-mesh, bands at 46 k-points): 5 s on 16 vCPUs (AMD EPYC).", "r²SCAN+rVV10 single point with band energies, 3 runs (10 atoms, 3×3×3 k-mesh): from 8 s (bands at 3 k-points) to 15 s (bands at 15 k-points) on 4 vCPUs (Intel Xeon), summing to 31 s.", "r²SCAN+rVV10+SOC single point with band energies, 2 runs (10 atoms, 3×3×3 k-mesh): 5 s (bands at 6 k-points) and 10 s (with a search for the band edges over many further k-points) on 16 vCPUs.", "Together these used 14 vCPU-minutes."]}}